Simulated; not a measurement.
{"subject": "A step of wet etching: the Sc–O bond of Sc(OH)₂(H₂O)–OSi(OH)₃, attacked in water by water, with 3 further water molecules", "context": "The cluster is a free molecule that stands for one site of a silicate of Sc, with no lattice to hold it. A metal starts with at most four neighbours here, fewer than it has in many solids, and so may react far more easily than its film. Its levels include its uptake of water, which is taken to be fast, so they aren't like for like with a nonmetal's. It can take up only the case's own few waters, which it shares with any second metal, so it may still have too few. The etchant is met in rinses and every aqueous bath. Clusters and etchants are crossed systematically, so this needn't be a workable etch, and one step's rate isn't a film's etch rate.", "cluster_smiles": "O[Si](O)(O)[O:2][Sc:1]([OH])([OH])<-[OH2]", "etchant_smiles": "[OH2:3]", "numbered_atoms": "1 is the centre, 2 leaves it, and 3 or an atom like it attacks. Protons on N, O, S and halogens are free to move, so the names are of the starting forms.", "total_charge": 0, "method": {"search": "A learned potential (OrbMol-v2), with a correction for the solvent that we fitted to DFT, searched at random for the complexes, intermediates and saddles, with protons passing directly or by way of the other molecules. It kept only paths on which the named etchant breaks the named bond, though a water may bind the centre too, and which leave the cluster's other bonds whole. So an attack by another of the molecules, on another bond or on a capping group may be faster. It also left out structures with a further bridge to a metal, which can be much lower. Most of that search ran on a quicker network that we taught to copy the potential, which then refined the lowest. A second search tried more of the waters on each metal, and other ways of sharing them and their protons, at the minima and saddles of the likelier paths, and a third did so again at those that then seemed to decide the barrier. DFT converged those that seemed clearly lower, and ωB97M-V chose among them. B3LYP-D4 binds each of a metal's ligands about 10 kJ/mol more weakly than ωB97M-V. That, and its liking for H₃O⁺, were then allowed for in choosing those forms, the paths and the side wells. All structures are closed shells, so no path by way of radicals, or of the solid's own electrons and holes, was searched.", "structures_and_vibrations": "B3LYP-D4 in PySCF, in a C-PCM continuum of water with SMD's radii (but at least 2 Å for metals), then converged the lowest candidates, followed each saddle downhill to both its ends by relaxations in short steps, and gave the vibrations, by differences of its forces. Its basis is def2-SVP on H to F, and def2-TZVP on heavier atoms without the main groups' f functions, with diffuse functions on N, chalcogens and halogens. Every structure, vibration and energy here is from DFT or beyond. ", "energies": "Final energies are single points by PySCF, in the def2-TZVPD basis with density fitting, in SMD's continuum of water at 25 °C, with SMD18's radii for Br and I and at least 2 Å for each metal. Elements past Kr have def2's scalar-relativistic core potentials, and there is no other relativity, no spin–orbit coupling and no counterpoise correction. The second continuum is C-PCM, with 1.2 times the van der Waals radii (1.32 Å for H, and at least 2.4 Å for metals) and no surface tensions. The values in a vacuum are on the same structures. There most ions with two or more negative charges don't bind their last electrons, which only the basis holds in. CCSD(T) is a composite estimate of its basis limit in a vacuum, with ωB97M-V's solvation energy added: Hartree–Fock in quadruple zeta, MP2's correlation extrapolated from triple and quadruple zeta (both by PySCF), and Psi4's DLPNO-CCSD(T) less its local MP2 in triple zeta, with its normal cut-offs, but for a tight one on pairs and looser ones on triples. The bases are jun-cc-pV(n+d)Z for H, B to F and Al to Cl, cc-pwCVnZ for the d block, and aug-cc-pwCVnZ less its highest diffuse shell for the heavier p block, with core potentials from Cu on. The d block's outer cores and the heavier p block's d shells are correlated, and other cores are frozen. On 14 small reactions of ours, the local approximation was 0.014 eV (0.6% of their mean size) from canonical CCSD(T) on average, and at most 0.04 eV (3%), and bound every complex a little too weakly.", "charges_and_bond_orders": "Charges, Wiberg's bond orders (both in intrinsic atomic orbitals) and frontier levels are ωB97M-V's in SMD. Atoms are numbered by their lines in that point's own structure, and angles are in degrees.", "free_energies": "A free energy adds to each method's energy the zero-point and thermal terms of a rigid rotor and harmonic oscillator, with Grimme's free-rotor entropy for soft modes, at 1 mol/L. Each state is the lowest arrangement that was found for it, with no symmetry number or entropy of conformers, so values are for one bond. Changes of conformer and of hydrogen bonds, the moves of protons away from an intermediate's centre or within the reactants' and products' complexes, and a metal's uptake of water are all taken to be fast.", "barriers_and_rates": "The barrier is the largest rise in free energy along the path, from the separate reactants, their complex, or any intermediate that is reached before that rise's top. B3LYP-D4, with estimated thermal terms, judges which minima off the path are so reached. But where such a minimum seemed deep enough to raise the barrier, and its way in lay within about 30 kJ/mol of that top, ωB97M-V at 25 °C settles it for all methods. Every method's barrier is along the path that is lowest by ωB97M-V, which needn't be its own lowest. Rates are Eyring's, with no tunnelling or recrossing. The continuum is that of pure water at 25 °C at every temperature, which is a rough stand-in for a hot or concentrated bath, and its own entropy is counted in the energy. Bringing molecules together costs a gas's entropy here, so a barrier from the separate reactants probably grows too fast with temperature, by roughly 15 kJ/mol in 100 K, and these rates give no reliable activation energy."}, "known_errors": "These calculations missed their check against measurements, in every method. On 31 measured rates of molecules in water, ωB97M-V's barriers are 13 kJ/mol (17%) off on average, which is over a hundredfold in rate. It orders 49 of 53 clearly different pairs of molecules' rates rightly, but its differences are about as far off as the measured ones are large. Against 19 etch rates of Si, Ge and their compounds, each taken as one site's barrier, it's 27 kJ/mol (30%) off, and orders only 16 of 21 clear pairs rightly, so it doesn't predict selectivities. Its 22 activation energies are 30 kJ/mol (51%) too low on average. No molecule tested an oxidation, fluoride's attack on Si, or any bond of Si or Ge but Si–O, and nothing tested HfO₂, ZrO₂, a low-k film or any III–V compound but AlN. For metals, ωB97M-V's barriers are 15 kJ/mol (29%) too low on average for eight exchanges on dissolved Al and Ga. Against nine etch rates of metals' oxides they are 44 (54%) too low, and order only 8 of 14 clear pairs rightly. In our own tests, three new searches in place of the one, with an earlier and less thorough way of following them up, moved 102 barriers by 4 kJ/mol (6%) on average, 13 of them by over 10, and by at most 26. Converging and vibrating the structures again in a triple-zeta basis on every atom moved 21 smaller cases' barriers by 1.2 kJ/mol (1.4%) on average, and by at most 4. The forces leave out the grid's response. Adding it, on a finer grid, moved 34 structures' free energies by 0.3 kJ/mol on average (0.4% of a typical barrier), and by at most 3.", "separate_reactants": {"about": "The zero of every level is the cluster alone at 1 mol/L, and the etchant together with its waters at 13.8 mol/L, which is pure water's 55.3 shared among such clusters, each in the continuum. Its metal has taken up no more water there, so the other levels include any that it then binds.", "cluster": {"centre": "Sc6", "centre's_charge": 1.48, "centre's_neighbours": [{"atoms": "Sc6–O5", "group": "O(Si), which leaves", "length_ang": 1.986, "bond_order": 0.64, "charge": -1.02, "hydrogen_bonds_accepted": 0}, {"atoms": "Sc6–O7", "group": "OH", "length_ang": 1.944, "bond_order": 0.8, "charge": -0.92, "hydrogen_bonds_accepted": 0, "angle_from_the_leaving_atom": 112}, {"atoms": "Sc6–O8", "group": "OH", "length_ang": 1.941, "bond_order": 0.8, "charge": -0.92, "hydrogen_bonds_accepted": 0, "angle_from_the_leaving_atom": 113}, {"atoms": "Sc6–O9", "group": "OH₂", "length_ang": 2.166, "bond_order": 0.34, "charge": -0.72, "hydrogen_bonds_accepted": 0, "angle_from_the_leaving_atom": 92}], "highest_filled_eV": -10.788, "lowest_empty_eV": 0.459}, "etchant_with_its_waters": {"molecules": "4 H₂O", "highest_filled_eV": -11.552}}, "mechanism": "hydrolysis, in which the metal's uptake of water isn't counted as a step of its own", "lowest_path_found": [{"point": "the reactants' complex", "molecules": "ScSiH₁₁O₉ + 2 H₂O", "free_energy_at_25_C_kJ_per_mol": {"ωB97M-V": -51.5, "PBE0-D3(BJ)": -42.7, "r²SCAN-D4": -54.8, "LC-ωPBE-D3(BJ)": -45.7, "ωB97M-V in C-PCM": -60.0}, "energy_without_thermal_terms_by_ωB97M-V_kJ_per_mol": -113.2, "centre": "Sc6", "centre's_charge": 1.35, "centre's_neighbours": [{"atoms": "Sc6–O5", "group": "O(Si), which leaves", "length_ang": 1.997, "bond_order": 0.67, "charge": -1.0, "hydrogen_bonds_accepted": 0}, {"atoms": "Sc6–O7", "group": "OH", "length_ang": 2.055, "bond_order": 0.55, "charge": -0.87, "hydrogen_bonds_accepted": 2, "angle_from_the_leaving_atom": 92}, {"atoms": "Sc6–O8", "group": "OH", "length_ang": 2.002, "bond_order": 0.68, "charge": -0.87, "hydrogen_bonds_accepted": 1, "angle_from_the_leaving_atom": 97}, {"atoms": "Sc6–O9", "group": "OH₂", "length_ang": 2.258, "bond_order": 0.29, "charge": -0.73, "hydrogen_bonds_accepted": 0, "angle_from_the_leaving_atom": 96}, {"atoms": "Sc6–O11", "group": "OH₂", "length_ang": 2.275, "bond_order": 0.28, "charge": -0.71, "hydrogen_bonds_accepted": 0, "angle_from_the_leaving_atom": 91}, {"atoms": "Sc6–O12", "group": "OH₂", "length_ang": 2.283, "bond_order": 0.27, "charge": -0.71, "hydrogen_bonds_accepted": 0, "angle_from_the_leaving_atom": 174}], "imaginary_modes_counted_as_real_per_cm": ["83i"]}, {"point": "saddle 1", "what": "Between the two ends of its descents, Sc6–O5 breaks.", "unstable_mode_per_cm": "64i", "that_mode_mostly_changes": ["O5–Sc6"], "free_energy_at_25_C_kJ_per_mol": {"ωB97M-V": 3.5, "PBE0-D3(BJ)": 3.2, "r²SCAN-D4": -7.5, "LC-ωPBE-D3(BJ)": 7.2, "ωB97M-V in C-PCM": -5.0}, "energy_without_thermal_terms_by_ωB97M-V_kJ_per_mol": -65.9, "centre": "Sc6", "centre's_charge": 1.39, "centre's_neighbours": [{"atoms": "Sc6–O5", "group": "OH(Si), which leaves", "length_ang": 3.061, "bond_order": 0.06, "charge": -0.9, "hydrogen_bonds_accepted": 1}, {"atoms": "Sc6–O7", "group": "OH", "length_ang": 2.018, "bond_order": 0.61, "charge": -0.89, "hydrogen_bonds_accepted": 1, "angle_from_the_leaving_atom": 85}, {"atoms": "Sc6–O8", "group": "OH", "length_ang": 1.947, "bond_order": 0.83, "charge": -0.9, "hydrogen_bonds_accepted": 0, "angle_from_the_leaving_atom": 163}, {"atoms": "Sc6–O9", "group": "OH", "length_ang": 2.023, "bond_order": 0.61, "charge": -0.89, "hydrogen_bonds_accepted": 1, "angle_from_the_leaving_atom": 79}, {"atoms": "Sc6–O11", "group": "OH₂", "length_ang": 2.242, "bond_order": 0.29, "charge": -0.73, "hydrogen_bonds_accepted": 0, "angle_from_the_leaving_atom": 79}, {"atoms": "Sc6–O12", "group": "OH₂", "length_ang": 2.248, "bond_order": 0.28, "charge": -0.73, "hydrogen_bonds_accepted": 0, "angle_from_the_leaving_atom": 58}], "other_imaginary_modes_counted_as_real_per_cm": ["58i"]}, {"point": "the products' complex", "molecules": "ScH₉O₆ + SiH₄O₄ + H₂O", "free_energy_at_25_C_kJ_per_mol": {"ωB97M-V": -31.8, "PBE0-D3(BJ)": -24.3, "r²SCAN-D4": -37.4, "LC-ωPBE-D3(BJ)": -26.5, "ωB97M-V in C-PCM": -40.2}, "energy_without_thermal_terms_by_ωB97M-V_kJ_per_mol": -92.9, "centre": "Sc6", "centre's_charge": 1.37, "centre's_neighbours": [{"atoms": "Sc6–O5", "group": "OH(Si), which leaves", "length_ang": 3.978, "bond_order": 0, "charge": -0.96, "hydrogen_bonds_accepted": 0}, {"atoms": "Sc6–O7", "group": "OH", "length_ang": 2.01, "bond_order": 0.66, "charge": -0.88, "hydrogen_bonds_accepted": 1}, {"atoms": "Sc6–O8", "group": "OH", "length_ang": 2.009, "bond_order": 0.65, "charge": -0.88, "hydrogen_bonds_accepted": 1}, {"atoms": "Sc6–O9", "group": "OH", "length_ang": 2.049, "bond_order": 0.56, "charge": -0.85, "hydrogen_bonds_accepted": 2}, {"atoms": "Sc6–O10", "group": "OH₂", "length_ang": 2.267, "bond_order": 0.28, "charge": -0.71, "hydrogen_bonds_accepted": 0}, {"atoms": "Sc6–O11", "group": "OH₂", "length_ang": 2.269, "bond_order": 0.28, "charge": -0.71, "hydrogen_bonds_accepted": 0}, {"atoms": "Sc6–O12", "group": "OH₂", "length_ang": 2.268, "bond_order": 0.28, "charge": -0.73, "hydrogen_bonds_accepted": 0}]}], "barrier": {"at_25_C_kJ_per_mol": {"ωB97M-V": 55.0, "PBE0-D3(BJ)": 45.9, "r²SCAN-D4": 47.3, "LC-ωPBE-D3(BJ)": 52.9, "ωB97M-V in C-PCM": 55.0}, "range_over_the_methods_kJ_per_mol": 9.1, "that_range_as_percent_of_ωB97M-V's_barrier": 17, "by_ωB97M-V_it_runs": "from the reactants' complex to saddle 1", "its_parts_by_ωB97M-V_kJ_per_mol": {"energy_in_a_vacuum": -27.4, "the_continuum": 74.7, "zero_point_energy": 0.1, "thermal_enthalpy": -6.3, "minus_T_times_entropy": 14.0}, "the_same_rise_by_the_structures'_B3LYP-D4_kJ_per_mol": 42.6}, "rates": [{"celsius": 25, "barrier_by_ωB97M-V_kJ_per_mol": 55.0, "log10_of_the_rate_per_second_in_pure_water": {"ωB97M-V": 3.1, "PBE0-D3(BJ)": 4.8, "r²SCAN-D4": 4.5, "LC-ωPBE-D3(BJ)": 3.5, "ωB97M-V in C-PCM": 3.2}}, {"celsius": 80, "barrier_by_ωB97M-V_kJ_per_mol": 57.3, "log10_of_the_rate_per_second_in_pure_water": {"ωB97M-V": 4.4, "PBE0-D3(BJ)": 5.7, "r²SCAN-D4": 5.5, "LC-ωPBE-D3(BJ)": 4.7, "ωB97M-V in C-PCM": 4.4}}, {"celsius": 160, "barrier_by_ωB97M-V_kJ_per_mol": 60.7, "log10_of_the_rate_per_second_in_pure_water": {"ωB97M-V": 5.6, "PBE0-D3(BJ)": 6.7, "r²SCAN-D4": 6.6, "LC-ωPBE-D3(BJ)": 5.9, "ωB97M-V in C-PCM": 5.6}}], "net_reaction": {"about": "That bond's reaction with the neutral reagent, between separate molecules in the continuum with no explicit water, each at 1 mol/L but for water, which is pure. Against eight measured equilibria, ωB97M-V's net reactions are 28 kJ/mol (109%) too favourable for the four in which HF replaces a borate's OH, and 6 (47%) off on average for the rest.", "smiles": "O + O[Si](O)(O)[O][Sc]([OH])([OH])<-[OH2] >> O[Si](O)(O)O + [OH][Sc]([OH])([OH])<-[OH2]", "free_energy_at_25_C_kJ_per_mol": {"ωB97M-V": 18.2, "PBE0-D3(BJ)": 20.3, "r²SCAN-D4": 18.1, "LC-ωPBE-D3(BJ)": 20.1, "CCSD(T)": 21.9, "ωB97M-V in C-PCM": 23.1}, "energy_without_thermal_terms_by_ωB97M-V_kJ_per_mol": 45.7}, "starts_in_the_search": 12572, "series": ["M(OH)₂(H₂O)–OSi(OH)₃, in which what changes is the element M", "Sc(OH)₂(H₂O)–OSi(OH)₃ with each etchant"], "structures_ang": {"the separate cluster": ["O -0.132 0.197 2.012", "Si 0.941 1.092 1.107", "O 0.708 2.700 1.350", "O 2.470 0.918 1.681", "O 0.716 0.595 -0.393", "Sc -0.360 -0.673 -1.479", "O 0.755 -2.048 -2.282", "O -1.607 0.225 -2.665", "O -1.371 -1.436 0.277", "H -0.171 0.307 2.974", "H -0.132 3.085 1.061", "H 2.876 0.041 1.634", "H 0.630 -2.492 -3.133", "H -1.900 -0.051 -3.544", "H -2.337 -1.528 0.316", "H -1.086 -0.931 1.083"], "the reactants' complex": ["O 1.808 -2.283 2.028", "Si 2.064 -1.004 1.029", "O 3.506 -0.423 1.596", "O 2.293 -1.492 -0.533", "O 0.855 0.054 1.070", "Sc -0.746 0.416 -0.069", "O 0.126 -0.442 -1.720", "O -1.882 -1.086 0.609", "O -0.039 2.416 -0.842", "O 1.506 1.518 -2.845", "O -1.551 1.867 1.487", "O -2.570 1.048 -1.287", "O -0.804 -3.017 2.056", "H 0.865 -2.589 2.079", "H 3.954 0.240 1.052", "H 1.534 -1.199 -1.111", "H -0.405 -0.993 -2.313", "H -2.811 -1.217 0.375", "H 0.626 2.288 -1.571", "H 0.360 3.028 -0.204", "H 1.054 0.682 -2.526", "H 2.444 1.400 -2.629", "H -2.003 1.473 2.250", "H -2.126 2.590 1.188", "H -2.438 1.632 -2.050", "H -3.171 0.349 -1.590", "H -1.261 -2.293 1.526", "H -1.187 -2.963 2.944"], "saddle 1": ["O -2.002 2.961 1.622", "Si -0.871 1.796 1.368", "O -0.924 0.736 2.595", "O 0.510 2.653 1.236", "O -1.134 0.932 -0.013", "Sc 0.008 -1.907 0.014", "O 1.761 -1.007 0.453", "O 0.272 -3.812 -0.291", "O -0.658 -1.744 1.917", "O 2.315 1.403 -0.321", "O 0.354 -1.335 -2.126", "O -2.111 -1.482 -0.602", "O 0.394 1.349 -2.183", "H -2.867 2.679 1.956", "H -0.815 -0.253 2.368", "H 1.255 2.251 0.717", "H 2.073 -1.102 1.364", "H 0.498 -4.490 0.359", "H -1.475 -2.206 2.154", "H -0.688 1.211 -0.852", "H 3.269 1.569 -0.338", "H 2.181 0.439 -0.023", "H 0.363 -0.355 -2.293", "H 1.175 -1.676 -2.514", "H -2.127 -0.507 -0.453", "H -2.337 -1.617 -1.536", "H 0.357 1.992 -2.907", "H 1.225 1.521 -1.670"], "the products' complex": ["O 2.404 2.285 3.432", "Si 1.609 1.366 2.329", "O 2.697 0.698 1.304", "O 0.761 0.203 3.110", "O 0.619 2.417 1.561", "Sc -0.457 -0.832 -0.466", "O -0.340 -1.490 1.431", "O 1.497 -0.442 -0.726", "O -1.035 1.077 0.002", "O -0.172 -2.924 -1.292", "O -2.623 -1.497 -0.608", "O -0.866 -0.394 -2.653", "O -0.900 2.289 -2.385", "H 3.090 1.864 3.970", "H 2.297 0.242 0.494", "H 0.332 -0.492 2.516", "H -0.096 -2.406 1.622", "H 1.806 -0.080 -1.568", "H -0.049 1.972 0.952", "H -1.931 1.186 0.353", "H -0.874 -3.579 -1.144", "H 0.661 -3.379 -1.090", "H -3.166 -1.459 0.195", "H -3.173 -1.131 -1.319", "H -0.281 -0.793 -3.315", "H -0.828 0.589 -2.793", "H -0.043 2.733 -2.477", "H -0.937 1.980 -1.435"]}, "run_times": ["search by a learned potential (OrbMol-v2) plus a model of solvation (28 atoms): 686 s on 32 vCPUs (Intel Xeon).", "convergence of saddles, with the descents to their ends, by B3LYP-D4 in C-PCM water, in PySCF (28 atoms): 760 s on 16 vCPUs (AMD EPYC).", "relaxation of the lowest candidates by B3LYP-D4 in C-PCM water, in PySCF, 3 runs (28 atoms): 193 to 797 s each on 16 vCPUs (AMD EPYC).", "search by a learned potential (OrbMol-v2) plus a model of solvation, 5 runs (12 to 28 atoms): 147 to 685 s each on 16 vCPUs (AMD EPYC, Intel Xeon).", "vibrations by B3LYP-D4 in C-PCM water, in PySCF, 3 runs (28 atoms): 698 to 745 s each on 32 vCPUs (AMD EPYC).", "def2-TZVPD single points in PySCF, in four functionals in SMD water, and in ωB97M-V also in C-PCM and a vacuum, 3 runs (28 atoms): 860 to 1,001 s each on 8 vCPUs (AMD EPYC, Intel Xeon).", "relaxation of the lowest candidates by B3LYP-D4 in C-PCM water, in PySCF (16 atoms): 270 s on 8 vCPUs (Intel Xeon).", "vibrations by B3LYP-D4 in C-PCM water, in PySCF (16 atoms): 265 s on 16 vCPUs (Intel Xeon).", "relaxation of the lowest candidates by B3LYP-D4 in C-PCM water, in PySCF, 4 runs (3 to 12 atoms): 17 to 136 s each on 4 vCPUs (AMD EPYC).", "vibrations by B3LYP-D4 in C-PCM water, in PySCF, 4 runs (3 to 12 atoms): 7 to 235 s each on 4 vCPUs (AMD EPYC, Intel Xeon).", "search by a learned potential (OrbMol-v2) plus a model of solvation, 3 runs (3 to 10 atoms): 10 to 258 s each on 4 vCPUs (AMD EPYC).", "def2-TZVPD single points in PySCF, in four functionals in SMD water, and in ωB97M-V also in C-PCM and a vacuum, 5 runs (3 to 16 atoms): 18 to 438 s each on 4 vCPUs (AMD EPYC, Intel Xeon)."]}